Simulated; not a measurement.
{"formula": "CoCr2Se3S", "space_group": "Cm", "property": "phonon spectrum", "method": {"name": "harmonic phonons by finite displacements in r²SCAN", "program": "The DFT code for the forces and phonopy 4.13 for the interpolation, with our own scripts for the force constants and sums", "known_error": "In our tests of r²SCAN on magnetic insulators, mostly with a U, the highest optical frequency at Γ, without any longitudinal shift, was typically 1% from the measured one and at worst 35% (17 crystals), and the entropy, which lacks the spins' part, up to 22% too low (4)."}, "notes": ["The force constants are from frozen waves at 6 distinct wavevectors, on a superlattice that is at least 7 Å across.", "The LO–TO splitting is from Born charges and ε∞ found by perturbation theory with PBEsol+U, on the crystal as relaxed in PBEsol+U, with a U of 3.32 eV on Co and 2.8 eV on Cr, so the longitudinal modes and the highest frequency are less sure than the rest.", "The optical frequencies at Γ are without the shift of the longitudinal modes.", "On a superlattice under 10 Å across the displacements may be off by 5% or more, since it has few of the long waves on which they rest.", "The sums over the modes are given whether or not the crystal survives to each temperature, and leave out anharmonicity, thermal expansion and the spins' part.", "An instability between the calculated wavevectors could be missed, as could a weak one to a uniform strain.", "The Debye temperature is that of a Debye spectrum with the same mean frequency, and can lie far from the usual one, which rests on the sound waves.", "The dispersion's lines are in the reciprocal axes of the conventional cell, and run from Γ up to the wave that doubles the primitive cell. A point with * is interpolated, which is least sure for the lowest branches, and can make a real mode imaginary. At ζ = 0 the longitudinal modes have their shift for that direction. On a superlattice under 10 Å across, a low mode with * can be off by half or more, as one was in our test of HfVGe.", "Wavevectors q are in the reciprocal axes of the conventional cell.", "The remaining notes are on the crystal's structure and ground state.", "r²SCAN's large moments can open a gap in a chalcogenide or pnictide of Fe, Co or Ni that is really a metal, as FeSe is, though a real gap may also be over twice as wide.", "r²SCAN can choose the wrong magnetic order, or give one to a crystal that really has none."], "values": {"has_imaginary_modes": false, "highest_frequency_cm-1": 345, "optical_frequencies_at_gamma_cm-1": [108, 121, 121, 140, 150, 162, 162, 170, 179, 184, 218, 229, 249, 252, 279, 306, 321, 339], "highest_longitudinal_frequency_at_gamma_cm-1": 341, "frequencies_at_zone_boundary_cm-1": {"q = (1, 0, 0)": [57, 65, 88, 101, 106, 132, 134, 145, 157, 158, 168, 175, 196, 214, 225, 250, 252, 282, 309, 320, 345], "q = (1, 0, 1/2)": [58, 62, 83, 93, 110, 118, 122, 127, 160, 168, 172, 192, 202, 209, 225, 248, 258, 275, 305, 318, 334], "q = (0, 0, 1/2)": [69, 82, 96, 97, 109, 114, 129, 135, 157, 158, 173, 179, 198, 213, 221, 250, 258, 281, 307, 318, 342], "q = (1/2, 1/2, 0)": [87, 101, 110, 126, 131, 133, 139, 153, 165, 180, 184, 190, 208, 214, 234, 250, 251, 270, 309, 311, 317], "q = (1/2, 1/2, 1/2)": [91, 100, 108, 120, 124, 139, 145, 152, 161, 172, 176, 189, 213, 220, 231, 246, 251, 277, 312, 314, 325]}, "dispersion_cm-1": {"(ζ, 0, 0)": {"ζ = 0": [0, 0, 0, 108, 121, 121, 142, 158, 162, 169, 170, 179, 184, 218, 229, 249, 252, 279, 306, 321, 340], "ζ = 1/4*": [19, 21, 33, 105, 123, 123, 139, 154, 162, 168, 170, 179, 188, 217, 228, 249, 251, 280, 307, 321, 341], "ζ = 1/2*": [37, 40, 64, 99, 124, 126, 132, 148, 161, 166, 169, 177, 194, 215, 227, 250, 251, 281, 308, 321, 342], "ζ = 3/4*": [51, 57, 89, 92, 113, 130, 135, 144, 159, 161, 168, 175, 196, 214, 226, 250, 251, 282, 308, 320, 344], "ζ = 1": [57, 65, 88, 101, 106, 132, 134, 145, 157, 158, 168, 175, 196, 214, 225, 250, 252, 282, 309, 320, 345]}, "(0, ζ, 0)": {"ζ = 0": [0, 0, 0, 110, 121, 122, 140, 150, 162, 163, 179, 182, 184, 218, 229, 252, 253, 279, 313, 321, 339], "ζ = 1/4*": [54, 77, 99, 120, 129, 136, 145, 153, 158, 164, 178, 185, 195, 213, 219, 248, 264, 269, 314, 317, 327], "ζ = 1/2*": [90, 97, 114, 121, 130, 137, 139, 155, 162, 178, 187, 189, 208, 214, 234, 250, 252, 270, 309, 311, 317], "ζ = 3/4*": [72, 93, 101, 113, 122, 130, 143, 153, 157, 171, 183, 192, 199, 210, 221, 247, 261, 267, 313, 315, 329], "ζ = 1": [57, 65, 88, 101, 106, 132, 134, 145, 157, 158, 168, 175, 196, 214, 225, 250, 252, 282, 309, 320, 345]}, "(0, 0, ζ)": {"ζ = 0": [0, 0, 0, 108, 121, 121, 142, 153, 162, 165, 170, 179, 184, 218, 229, 249, 255, 280, 306, 326, 341], "ζ = 1/8*": [22, 25, 38, 107, 120, 121, 137, 151, 161, 165, 171, 178, 189, 218, 227, 249, 255, 280, 306, 325, 341], "ζ = 1/4*": [44, 48, 72, 104, 113, 119, 131, 147, 159, 161, 171, 182, 194, 216, 223, 250, 256, 281, 307, 323, 341], "ζ = 3/8*": [61, 69, 96, 101, 108, 113, 126, 142, 157, 158, 172, 181, 197, 213, 222, 250, 257, 281, 307, 320, 342], "ζ = 1/2": [69, 82, 96, 97, 109, 114, 129, 135, 157, 158, 173, 179, 198, 213, 221, 250, 258, 281, 307, 318, 342]}}, "density_of_states": {"bin_width_cm-1": 20, "percent_of_modes": [0, 0, 1, 3, 6, 10, 10, 10, 10, 9, 8, 4, 8, 6, 0, 9, 5, 0]}, "mean_frequency_cm-1": 189, "mean_frequency_by_element_cm-1": {"Co": 132, "Cr": 218, "Se": 161, "S": 271}, "debye_temperature_of_the_mean_frequency_K": 363, "widest_gap_cm-1": 22, "branch_groups": [{"branches": 15, "range_cm-1": [0, 234], "kinetic_energy_percent": {"Se": 54, "Cr": 20, "Co": 20}}, {"branches": 3, "range_cm-1": [246, 283], "kinetic_energy_percent": {"Cr": 69, "Se": 28}}, {"branches": 3, "range_cm-1": [305, 345], "kinetic_energy_percent": {"S": 67, "Cr": 31}}], "zero_point_energy_meV_per_atom": 35.1, "vibrational_free_energy_meV_per_atom": {"50 K": 35, "100 K": 32, "200 K": 16, "298 K": -11, "600 K": -135, "1000 K": -359}, "vibrational_entropy_J_per_K_mol_atoms": {"50 K": 2.3, "100 K": 9.1, "200 K": 21.6, "298 K": 30.5, "600 K": 47.2, "1000 K": 59.8}, "isochoric_heat_capacity_J_per_K_mol_atoms": {"50 K": 5.6, "100 K": 14.3, "200 K": 21.1, "298 K": 23.1, "600 K": 24.5, "1000 K": 24.8}, "isochoric_specific_heat_at_298_K_J_per_g_K": 0.374, "mean_on_site_force_constant_N_per_m": {"Co": 67, "Cr": 162, "Se": 134, "S": 149}, "rms_displacement_along_one_axis_at_298_K_Å": {"Co": 0.102, "Cr": 0.078, "Se": 0.078, "S": 0.08}, "rms_displacement_along_one_axis_at_0_K_Å": {"Co": 0.049, "Cr": 0.042, "Se": 0.039, "S": 0.048}, "rms_displacement_by_axis_at_298_K_Å": {"Co": {"a": 0.104, "b": 0.112, "c": 0.096}, "Cr": {"a": 0.082, "b": 0.075, "c": 0.078}, "Se": {"a": 0.082, "b": 0.075, "c": 0.076}, "S": {"a": 0.086, "b": 0.079, "c": 0.078}}}, "structure": {"cell": {"a": 13.128, "b": 3.608, "c": 6.187, "beta": 118.71}, "sites": [["Co", "2a", 0, 0, 0], ["Cr", "2a", 0.2511, 0, 0.2605], ["Cr", "2a", 0.7366, 0, 0.6968], ["Se", "2a", 0.361, 0, 0.0139], ["Se", "2a", 0.6276, 0, 0.9507], ["Se", "2a", 0.8776, 0, 0.5347], ["S", "2a", 0.1249, 0, 0.4349]], "relaxed_in": "r²SCAN", "starting_structure": "a calculated one from the Materials Project"}, "ground_state": {"method": "r²SCAN", "program": "dft", "energy_above_hull_meV_per_atom": 43, "magnetic_order": "antiferromagnetic"}, "notes_on_the_results": {"notes": ["The zone's boundary is listed only where a wave doubles the cell. The softest mode there has 57% of its kinetic energy on Se and 35% on Cr, and moves the atoms mostly along b.", "The forces are those of its calculated antiferromagnetic order at 0 K."]}, "run_times": {"this_property": ["r²SCAN single point, 113 runs (spin-polarised): from 21 s (14 atoms, 240 k-points) to 4.2 min (28 atoms, 120 k-points) on 16 vCPUs, summing to 3.1 h.", "PBEsol+U single point, 12 runs (14 atoms, spin-polarised): from 13 s (20 k-points, light settings) to 53 s (40 k-points) on 4 vCPUs (Intel Xeon), summing to 6.2 min.", "PBEsol+U single point (14 atoms, 160 k-points, spin-polarised): 12 s on 16 vCPUs (AMD EPYC).", "PBEsol+U search for the lowest filling of the orbitals, 2 runs (14 atoms, 15 k-points, spin-polarised, light settings): 31 to 87 s each on 4 vCPUs (Intel Xeon).", "PBEsol+U relaxation (14 atoms, 80 k-points, spin-polarised, 5 steps): 14 s on 16 vCPUs (AMD EPYC).", "PBEsol+U single point with band energies, 3 runs (14 atoms, 160 k-points, spin-polarised): from 24 s (bands at 15 k-points) to 36 s (bands at 38 k-points) on 16 vCPUs, summing to 92 s.", "PBEsol+U DFPT permittivity and Born charges with their ground state (14 atoms, 160 k-points, 640-point k-mesh for the density and further k-points of its own for the field's response, spin-polarised): 9.9 min on 32 vCPUs (Intel Xeon).", "phonopy, phonon spectrum and thermal properties from given force constants (7 atoms): 2 s on 4 vCPUs (AMD EPYC).", "phonopy, phonon density of states from given force constants (7 atoms): 2 s on 4 vCPUs (AMD EPYC).", "phonopy, phonon dispersion from given force constants (7 atoms): 2 s on 4 vCPUs (AMD EPYC).", "Together these used 56 vCPU-hours."]}}